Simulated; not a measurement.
{"formula": "Ag7Al", "space_group": "P4/mmm", "property": "relaxed structure and formation energy", "method": {"name": "r²SCAN", "program": "dft", "known_error": "On alloys and other crystals with few anions or none in our tests, it missed measured formation enthalpies by 0.05 eV per atom and volumes by 1.5% on average. Its competing phases and elements may have used any of our builds. Put on one zero, their energies agreed within 0.13 meV per atom in nine of ten, but about one magnetic run in fifty ended in another state."}, "notes": ["A learned potential took the relaxation's first steps, and DFT finished it. No distortion of lower symmetry was looked for, except any that an order of spins or orbitals brings, so the crystal may be unstable against one.", "The hull is built from a list of measured and predicted phases of these elements, in the same method. Most of those were relaxed by a learned potential and then loosely by DFT, which in a few left the potential's cell as it was.", "In our tests the cohesive energies of 22 transition metals missed by 0.4 eV per atom on average, and a compound carries its elements' errors in proportion.", "The states at the Fermi level are averaged over about 0.1 eV.", "A label such as Ag1 counts that element's sites, in the structure's order.", "The formation energy is relative to fcc Ag and fcc Al."], "values": {"formation_energy_eV_per_atom": -0.014, "energy_above_hull_meV_per_atom": 25, "cohesive_energy_eV_per_atom": 2.97, "band_gap_eV": 0.0, "states_at_fermi_level_per_eV_per_atom": 0.27, "unenhanced_sommerfeld_coefficient_mJ_per_K2_per_mol_of_atoms": 0.65, "density_g_per_cm3": 9.56, "volume_Å3_per_atom": 16.97, "magnetic_order": "none", "dimensions_of_bonding": 3, "is_polar": false, "nearest_neighbours_Å": {"Ag–Ag": 2.85, "Ag–Al": 2.85}, "neighbours": {"Ag1": "12 Ag (4 at 2.89 and 8 at 2.91 Å) [cuboctahedron]", "Ag2": "8 Ag at 2.85 Å and 4 Al at 2.89 Å [cuboctahedron]", "Ag3": "12 Ag (4 at 2.89 and 8 at 2.91 Å) [cuboctahedron]", "Ag4": "10 Ag (2 at 2.85, 4 at 2.89 and 4 at 2.91 Å) and 2 Al at 2.85 Å [cuboctahedron]", "Al": "12 Ag (8 at 2.85 and 4 at 2.89 Å) [cuboctahedron]"}, "lowest_mixture_of_other_formulas": [{"formula": "Ag4Al", "space_group": "P2_13", "share_of_atoms": 0.625, "formation_energy_eV_per_atom": -0.062, "structure_is_by_analogy": true}, {"formula": "Ag", "share_of_atoms": 0.375}], "energy_above_that_mixture_meV_per_atom": 25}, "structure": {"cell": {"a": 4.091, "c": 8.112}, "sites": [["Ag", "1a", 0, 0, 0], ["Ag", "1b", 0, 0, 0.5], ["Ag", "1c", 0.5, 0.5, 0], ["Ag", "4i", 0, 0.5, 0.2556], ["Al", "1d", 0.5, 0.5, 0.5]], "relaxed_in": "r²SCAN", "before_relaxation": {"source": "a calculated one from the Alexandria database", "space_group": "P4/mmm", "cell": {"a": 4.205, "c": 7.955}, "sites": [["Ag", "1a", 0, 0, 0], ["Ag", "1b", 0, 0, 0.5], ["Ag", "1c", 0.5, 0.5, 0], ["Ag", "4i", 0, 0.5, 0.2571], ["Al", "1d", 0.5, 0.5, 0.5]]}}, "notes_on_the_results": {"notes": ["Another structure of this formula, one from Alexandria in space group Fm-3m, lies 5 meV per atom below the crystal, which counts as a tie, and has nearly the same volume.", "No lower state came from starting with parallel spins."]}, "run_times": {"relaxation_and_ground_state": ["The learned potential PET-MAD, first guess at the structure, which DFT may not use (8 atoms): 10 s on 4 vCPUs (AMD EPYC).", "r²SCAN single point, 5 runs (8 atoms): from 7 s (216 k-points, light settings) to 17 s (216 k-points, spin-polarised, light settings) on 4 vCPUs (Intel Xeon), summing to 69 s.", "r²SCAN relaxation (8 atoms, 294 k-points, 5 steps): 12 s on 4 vCPUs (Intel Xeon).", "r²SCAN relaxation (8 atoms, 648 k-points, 6 steps): 15 s on 16 vCPUs (Intel Xeon).", "r²SCAN single point with band energies (8 atoms, 384 k-points, bands at 160 k-points): 19 s on 4 vCPUs (Intel Xeon).", "Together these used 11 vCPU-minutes."]}}